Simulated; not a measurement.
{"formula": "CaNpTiO6", "space_group": "P-31c", "property": "magnetic ground state among collinear orders", "method": {"name": "r²SCAN", "program": "dft", "known_error": "On compounds of Ce, Yb and the actinides in our tests, it told rightly whether a magnet has a net moment or is an antiferromagnet in 29 of 41, and gave moments to 30 of 43 that have no magnetic order."}, "notes": ["The moments are spins alone, and a site's is that within a sphere whose radius is about 0.4 of its atom's shortest bond.", "The values with spin–orbit coupling rest on a further run, with no atom moved and the spins started along c. All the others leave it out. A small change in an actinide's spin doesn't show that the coupling matters little.", "A partly filled 5f shell has several states in r²SCAN, and a calculation can end in one that is up to 0.1 eV per atom above the lowest, with another gap and another ranking of the magnetic orders.", "The moments on neptunium are the spins alone, without the orbital moment, which opposes the spin and is usually as large or larger. The real moments on neptunium, and their order, may be quite different, or they may vanish.", "r²SCAN puts the filled 5f levels of neptunium too high and the empty ones too low, so the real gap may be much wider than r²SCAN's, as it was by 1.5 to 2 eV in our tests of three dioxides.", "With spin–orbit coupling a gap in r²SCAN is usually too narrow, so it needn't be nearer the real one than the gap without."], "caution": "Some of these results are doubtful; see the notes after them.", "structure": {"cell": {"a": 5.376, "c": 9.767}, "sites": [["Ca", "2b", 0, 0, 0], ["Np", "2c", "1/3", "2/3", 0.25], ["Ti", "2d", "2/3", "1/3", 0.25], ["O", "12i", 0.0125, 0.3712, 0.6419]], "relaxed_in": "r²SCAN", "starting_structure": "a calculated one from the Alexandria database"}, "values": {"magnetic_order": "ferromagnetic", "kind_of_order_is_decided_in_this_method": false, "net_moment_μB_per_formula_unit": 1.0, "magnetisation_T": 0.095, "site_moments_μB": {"Np": 1.01, "O": -0.04}, "with_spin_orbit": {"sizes_of_spin_moments_μB": {"Np": 0.93}, "net_spin_moment_μB_per_formula_unit": 0.94}, "without_it_on_the_same_k_points": {"sizes_of_spin_moments_μB": {"Np": 1.01}, "net_spin_moment_μB_per_formula_unit": 1.0}, "list_of_orders": [{"order": "parallel spins", "energy_meV_per_magnetic_atom": 0}, {"order": "spins opposed in none of the Np–Np pairs at 5.38 Å and half at 5.79 Å", "energy_meV_per_magnetic_atom": 0.1}, {"order": "spins opposed in 2/3 of the Np–Np pairs at 5.38 Å and 1/3 at 5.79 Å", "energy_meV_per_magnetic_atom": 0.1}, {"order": "spins opposed in 2/3 of the Np–Np pairs at 5.38 Å and half at 5.79 Å", "energy_meV_per_magnetic_atom": 0.1}]}, "ground_state": {"method": "r²SCAN", "program": "dft", "energy_above_hull_meV_per_atom": 34}, "notes_on_the_results": {"notes": ["By their coarse meshes of k-points, the list's energies can be several meV off.", "The lowest orders that were compared lie within 1 meV per magnetic atom of each other, so in this method the crystal would order only below about 10 K, if at all, unless other pairs of spins couple more strongly.", "The magnetic order is undecided, since the lowest states are too close to rank with confidence. One of them has opposed spins and no net moment, and the values are for another.", "This is the lowest state found from seven collinear starts. The list's distances and energies, per Np, are from rougher runs with fewer k-points, on the structure relaxed from parallel spins. The list leaves out further states, from +0.1 up."]}}